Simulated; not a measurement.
{"material": "In(101) on Si-ended Mo₃Si(110) (A15 structure)", "family": "metal films on silicides and a germanide", "design": {"metal": "In(101)", "substrate": "Mo3Si(110):Si"}, "interface": "In(101) on Si-ended Mo₃Si(110) (A15 structure)", "metal_structure": "body-centred tetragonal", "model": "A clean film on a clean face, at 0 K. It is strained to a common cell with at least six of its atoms to a layer, and never to a smaller one or a multiple of that, even where the two lattices match, so it usually meets the face at many different sites. The work of adhesion is the work to part them, or twice the metal's surface energy if that is less. The contact angle follows from it by the Young–Dupré equation.", "method": "r²SCAN+rVV10 with PAW at 450 eV, in the DFT code. The learned potential PET-MAD searched for the face's reconstruction and the film's placing, and DFT relaxed the lowest that it found, with the ceramic's lower half held and the film's outer layers rigid. There is no dipole correction. Each material's crystal and surface energy, and an insulator's band edges, were calculated once beforehand, and aren't among this design's timed runs.", "check_against_measurements": {"summary": "No measurement of wetting was found for these crystals, so the values are unchecked. On insulating oxides and halides, the same method's changes were 0.73 J/m² off, against 0.84 for predicting none.", "properties": {}}, "warnings": ["This face's ending names its highest atoms, or an ionic crystal's highest cation, which needn't make up its whole outer plane."], "caution": "Some of these results are doubtful; see the notes after them.", "work_of_adhesion_J_per_m2": 1.03, "work_to_part_J_per_m2": 1.58, "work_to_part_before_sides_relax_J_per_m2": 1.86, "work_to_part_by_PET_MAD_J_per_m2": 1.29, "given_back_as_sides_relax_J_per_m2": {"film": 0.25, "ceramic": 0.03}, "contact_angle_degrees": 0, "metal_surface_energy_J_per_m2": 0.52, "ceramic_surface_energy_mean_of_both_faces_J_per_m2": 3.19, "first_layer_above_highest_ceramic_atom_angstrom": 2.1, "first_layer_to_nearest_ceramic_atom": {"In–Mo": {"least_angstrom": 2.87, "mean_angstrom": 3.2, "film_atoms": 11, "film_atoms_near_the_least": 7, "near_means_within_angstrom": 0.35}, "In–Si": {"least_angstrom": 2.72, "mean_angstrom": 2.92, "film_atoms": 11, "film_atoms_near_the_least": 10, "near_means_within_angstrom": 0.35}}, "in_the_top_angstrom_of_a_cell_of_the_bare_face": "2 Si and 2 Mo", "area_angstrom2": 100.8, "film_principal_strains": [-0.0018, -0.0337], "angle_as_laid_between_film_shortest_in_plane_bond_and_face_shortest_repeat_degrees": 11.4, "k_mesh": [3, 2, 1], "crystals": ["Mo₃Si is indexed in Pm-3n, with a = 4.874 Å, as DFT relaxed it. It started from the Crystallography Open Database's entry 1539541, which PET-MAD relaxed first."], "structure_relaxed_by_PET_MAD": {"cell_angstrom": [[-6.893, 4.874, 0.0], [-6.893, -9.748, 0.0], [0.0, 0.0, 30.834]], "elements": ["Mo", "Mo", "Mo", "Mo", "Mo", "Mo", "Mo", "Mo", "Mo", "Mo", "Mo", "Mo", "Mo", "Mo", "Mo", "Mo", "Mo", "Mo", "Si", "Si", "Si", "Si", "Si", "Si", "Mo", "Mo", "Mo", "Mo", "Mo", "Mo", "Mo", "Mo", "Mo", "Mo", "Mo", "Mo", "Mo", "Mo", "Mo", "Mo", "Mo", "Mo", "Si", "Si", "Si", "Si", "Si", "Si", "Mo", "Mo", "Mo", "Mo", "Mo", "Mo", "Mo", "Mo", "Mo", "Mo", "Mo", "Mo", "Mo", "Mo", "Mo", "Mo", "Mo", "Mo", "Si", "Si", "Si", "Si", "Si", "Si", "In", "In", "In", "In", "In", "In", "In", "In", "In", "In", "In", "In", "In", "In", "In", "In", "In", "In", "In", "In", "In", "In", "In", "In", "In", "In", "In", "In", "In", "In", "In", "In", "In", "In", "In", "In", "In", "In", "In", "In", "In", "In", "In", "In"], "positions_angstrom": [[-9.692, -2.466, 5.5], [-9.692, -7.34, 5.5], [-2.799, -2.466, 5.5], [-7.54, -4.854, 5.501], [-0.647, 0.02, 5.501], [-7.54, 0.02, 5.501], [-12.064, -3.655, 6.388], [-5.171, 1.219, 6.388], [-5.171, -3.655, 6.388], [-5.169, -6.092, 6.397], [-12.062, -6.092, 6.397], [-5.169, -1.218, 6.397], [-7.81, -2.436, 6.957], [-7.81, -7.31, 6.957], [-7.81, 2.439, 6.957], [-9.422, -4.875, 6.958], [-2.529, -0.001, 6.958], [-9.422, -0.001, 6.958], [-6.9, -4.874, 8.002], [-0.007, 0.001, 8.002], [-6.9, 0.001, 8.002], [-10.332, -2.438, 8.001], [-10.332, -7.312, 8.001], [-3.439, -2.438, 8.001], [-6.081, -7.311, 8.815], [-6.081, 2.437, 8.815], [-6.081, -2.437, 8.815], [-11.152, -4.874, 8.815], [-4.259, -0.0, 8.815], [-4.259, -4.874, 8.815], [-8.616, -3.656, 9.665], [-1.723, 1.218, 9.665], [-8.616, 1.218, 9.665], [-8.616, -1.218, 9.665], [-8.616, -6.093, 9.665], [-1.723, -1.218, 9.665], [-11.231, -2.439, 10.56], [-4.335, 2.439, 10.573], [-4.334, -2.434, 10.565], [-12.895, -4.875, 10.571], [-6.0, 0.002, 10.568], [-6.006, -4.874, 10.562], [-10.328, -4.879, 11.435], [-3.434, 0.007, 11.437], [-3.434, -4.874, 11.421], [-6.902, -7.312, 11.432], [-6.895, 2.446, 11.433], [-6.893, -2.432, 11.423], [-9.416, -2.44, 12.232], [-9.401, -7.307, 12.264], [-2.519, -2.438, 12.25], [-7.811, -4.872, 12.248], [-0.94, 0.003, 12.27], [-7.817, 0.004, 12.254], [-12.062, -3.654, 13.092], [-5.166, 1.216, 13.11], [-5.154, -3.657, 13.077], [-5.174, -6.092, 13.084], [-12.065, -6.09, 13.12], [-5.16, -1.222, 13.104], [-7.647, -2.438, 14.053], [-7.603, -7.279, 14.098], [-7.628, 2.434, 14.068], [-9.581, -4.871, 14.097], [-2.708, -0.001, 14.117], [-9.589, 0.003, 14.073], [-6.944, -4.846, 14.621], [-0.106, 0.05, 14.624], [-6.963, -0.048, 14.621], [-10.269, -2.433, 14.59], [-10.22, -7.322, 14.63], [-3.332, -2.442, 14.634], [-19.376, -5.196, 17.897], [-16.699, -3.714, 17.206], [-15.602, -0.946, 16.751], [-19.408, -7.392, 16.071], [-15.356, -6.175, 16.699], [-13.42, -2.816, 17.062], [-11.547, -0.553, 16.343], [-15.631, -9.12, 16.86], [-19.487, -2.804, 16.155], [-18.405, 0.062, 16.158], [-15.459, 2.135, 16.854], [-18.339, -2.853, 19.952], [-15.808, -0.668, 19.773], [-13.41, 1.563, 19.874], [-17.522, -6.077, 20.042], [-15.088, -3.799, 19.915], [-12.695, -1.575, 19.915], [-17.325, -9.101, 19.454], [-14.506, -6.871, 19.575], [-12.037, -4.734, 19.305], [-16.616, 2.362, 19.632], [-21.283, -5.123, 20.094], [-20.451, -3.447, 22.635], [-17.944, -1.232, 22.635], [-15.438, 0.984, 22.635], [-19.824, -6.549, 22.635], [-17.318, -4.334, 22.635], [-14.811, -2.118, 22.635], [-12.305, 0.098, 22.635], [-16.691, -7.435, 22.635], [-14.184, -5.22, 22.635], [-11.678, -3.004, 22.635], [-22.957, -5.663, 22.635], [-19.015, -4.734, 25.334], [-16.508, -2.518, 25.334], [-14.002, -0.302, 25.334], [-18.388, -7.835, 25.334], [-15.882, -5.62, 25.334], [-13.375, -3.404, 25.334], [-10.869, -1.189, 25.334], [-15.255, -8.721, 25.334], [-19.642, -1.632, 25.334], [-17.135, 0.584, 25.334], [-21.522, -6.949, 25.334]]}, "structure_relaxed_by_DFT": {"cell_angstrom": [[-6.893, 4.874, 0.0], [-6.893, -9.748, 0.0], [0.0, 0.0, 30.834]], "elements": ["Mo", "Mo", "Mo", "Mo", "Mo", "Mo", "Mo", "Mo", "Mo", "Mo", "Mo", "Mo", "Mo", "Mo", "Mo", "Mo", "Mo", "Mo", "Si", "Si", "Si", "Si", "Si", "Si", "Mo", "Mo", "Mo", "Mo", "Mo", "Mo", "Mo", "Mo", "Mo", "Mo", "Mo", "Mo", "Mo", "Mo", "Mo", "Mo", "Mo", "Mo", "Si", "Si", "Si", "Si", "Si", "Si", "Mo", "Mo", "Mo", "Mo", "Mo", "Mo", "Mo", "Mo", "Mo", "Mo", "Mo", "Mo", "Mo", "Mo", "Mo", "Mo", "Mo", "Mo", "Si", "Si", "Si", "Si", "Si", "Si", "In", "In", "In", "In", "In", "In", "In", "In", "In", "In", "In", "In", "In", "In", "In", "In", "In", "In", "In", "In", "In", "In", "In", "In", "In", "In", "In", "In", "In", "In", "In", "In", "In", "In", "In", "In", "In", "In", "In", "In", "In", "In", "In", "In"], "positions_angstrom": [[-9.692, -2.466, 5.5], [-9.692, -7.34, 5.5], [-2.799, -2.466, 5.5], [-7.54, -4.854, 5.501], [-0.647, 0.02, 5.501], [-7.54, 0.02, 5.501], [-12.064, -3.655, 6.388], [-5.171, 1.219, 6.388], [-5.171, -3.655, 6.388], [-5.169, -6.092, 6.397], [-12.062, -6.092, 6.397], [-5.169, -1.218, 6.397], [-7.81, -2.436, 6.957], [-7.81, -7.31, 6.957], [-7.81, 2.439, 6.957], [-9.422, -4.875, 6.958], [-2.529, -0.001, 6.958], [-9.422, -0.001, 6.958], [-6.9, -4.874, 8.002], [-0.007, 0.001, 8.002], [-6.9, 0.001, 8.002], [-10.332, -2.438, 8.001], [-10.332, -7.312, 8.001], [-3.439, -2.438, 8.001], [-6.081, -7.311, 8.815], [-6.081, 2.437, 8.815], [-6.081, -2.437, 8.815], [-11.152, -4.874, 8.815], [-4.259, -0.0, 8.815], [-4.259, -4.874, 8.815], [-8.616, -3.656, 9.665], [-1.723, 1.218, 9.665], [-8.616, 1.218, 9.665], [-8.616, -1.218, 9.665], [-8.616, -6.093, 9.665], [-1.723, -1.218, 9.665], [-11.223, -2.446, 10.535], [-4.328, 2.433, 10.549], [-4.323, -2.436, 10.54], [-12.907, -4.878, 10.546], [-6.006, 0.001, 10.542], [-6.017, -4.874, 10.538], [-10.331, -4.884, 11.418], [-3.428, 0.004, 11.416], [-3.435, -4.879, 11.394], [-6.913, -7.314, 11.408], [-6.903, 2.441, 11.416], [-6.905, -2.435, 11.406], [-9.414, -2.444, 12.234], [-9.398, -7.304, 12.265], [-2.517, -2.434, 12.257], [-7.825, -4.873, 12.247], [-0.938, -0.001, 12.271], [-7.828, 0.004, 12.239], [-12.068, -3.657, 13.076], [-5.17, 1.216, 13.103], [-5.155, -3.653, 13.052], [-5.177, -6.09, 13.062], [-12.068, -6.09, 13.114], [-5.164, -1.217, 13.082], [-7.646, -2.441, 14.051], [-7.598, -7.29, 14.083], [-7.628, 2.434, 14.058], [-9.594, -4.864, 14.081], [-2.714, -0.012, 14.091], [-9.602, -0.005, 14.034], [-6.933, -4.848, 14.614], [-0.094, 0.039, 14.649], [-6.971, -0.05, 14.614], [-10.295, -2.439, 14.595], [-10.232, -7.325, 14.624], [-3.366, -2.451, 14.648], [-19.482, -5.318, 17.948], [-16.818, -3.744, 17.156], [-15.471, -1.006, 16.692], [-19.38, -7.621, 16.174], [-15.416, -6.196, 16.7], [-13.588, -3.21, 17.165], [-11.707, -0.862, 16.396], [-15.687, -9.173, 16.754], [-19.547, -2.85, 16.223], [-18.348, -0.047, 16.262], [-15.542, 2.077, 16.802], [-18.136, -2.956, 19.853], [-15.63, -0.618, 19.693], [-13.444, 1.744, 19.853], [-17.346, -6.089, 19.919], [-15.018, -3.811, 19.858], [-12.659, -1.507, 19.792], [-17.507, -9.043, 19.15], [-14.282, -6.826, 19.569], [-11.814, -4.753, 19.686], [-16.578, 2.428, 19.586], [-21.484, -4.94, 20.016], [-20.491, -3.438, 22.564], [-17.984, -1.222, 22.564], [-15.478, 0.994, 22.564], [-19.864, -6.539, 22.564], [-17.358, -4.324, 22.564], [-14.851, -2.108, 22.564], [-12.345, 0.107, 22.564], [-16.731, -7.425, 22.564], [-14.225, -5.21, 22.564], [-11.718, -2.994, 22.564], [-22.998, -5.653, 22.564], [-19.055, -4.724, 25.263], [-16.548, -2.508, 25.263], [-14.042, -0.293, 25.263], [-18.428, -7.825, 25.263], [-15.922, -5.61, 25.263], [-13.415, -3.394, 25.263], [-10.909, -1.179, 25.263], [-15.295, -8.712, 25.263], [-19.682, -1.622, 25.263], [-17.175, 0.594, 25.263], [-21.562, -6.939, 25.263]]}, "work_of_adhesion_is_capped": "The calculated work to part is larger than the metal's own work of cohesion, so the work of adhesion is the latter. The work to part is the interface's, and a margin of under about 0.1 J/m² doesn't settle which would break first.", "notes_on_the_results": {"warnings": ["The first layer's atoms have moved sideways against one another by 0.7 Å in rms, so that layer has turned or rearranged under the rest of the film, and the results are for that structure. In PET-MAD this placing takes 1.29 J/m² to part, against a median of 1.28 for all 16."]}, "run_times": ["search of a film's placings with PET-MAD (116 atoms): 115 s on 16 vCPUs (AMD EPYC).", "r²SCAN+rVV10 relaxation of a slab, 5 runs (44 to 116 atoms): 22 to 800 s each on 16 vCPUs (AMD EPYC)."]}